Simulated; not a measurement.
{"formula": "Na6ZnS4", "space_group": "P6_3mc", "property": "refractive index and optical absorption", "method": {"name": "r²SCAN by independent particles, moved to HSE06's gap, without excitons, local fields, phonons or spin–orbit coupling", "program": "dft", "known_error": "In our tests on 54 crystals with direct gaps over 1.2 eV, it missed the refractive index measured below the gap by 3% on average, while Abbe numbers were about a quarter too high, and absorption near the edge was often only half the measured."}, "notes": ["The onsets share the error of HSE06's gap. In our tests on 150 semiconductors to which it gave 1 to 4 eV, HSE06 missed the measured gap by 0.3 eV on average, and was up to about 1 eV too narrow in ionic ones.", "The remaining notes are on the crystal's structure and ground state.", "The gap in r²SCAN is typically 20 to 30% too narrow, by our tests."], "values": {"refractive_index_at_long_wavelengths": 1.94, "electronic_permittivity": 3.74, "refractive_index_at_589_nm": 2.01, "refractive_index_at_589_nm_by_polarisation": {"across c": 2.02, "along c": 2.0}, "birefringence_at_long_wavelengths": 0.012, "birefringence_at_589_nm": 0.013, "abbe_number": 16, "onset_of_direct_absorption_at_1_per_μm_eV": 3.37, "onset_above_band_gap_eV": 0.12, "onset_of_direct_absorption_at_10_per_μm_eV": 4.4, "direct_absorption_at_589_nm_per_μm": 0, "efficiency_of_an_ideal_solar_cell_0.5_μm_thick_by_direct_absorption_percent": 2.0}, "structure": {"cell": {"a": 8.889, "c": 6.867}, "sites": [["Na", "6c", 0.1475, 0.8525, 0], ["Na", "6c", 0.4699, 0.5301, 0.327], ["Zn", "2b", "1/3", "2/3", 0.7101], ["S", "2b", "1/3", "2/3", 0.0549], ["S", "6c", 0.188, 0.812, 0.6033]], "relaxed_in": "r²SCAN", "starting_structure": "a calculated one from the Materials Project"}, "ground_state": {"method": "r²SCAN", "program": "dft", "energy_above_hull_meV_per_atom": 0, "magnetic_order": "none"}, "notes_on_the_results": {"notes": ["Every transition is moved up by 0.49 eV, which makes the least direct gap 3.24 eV, as in HSE06. That is also its band gap.", "The transition across r²SCAN's least direct gap, at Γ, is allowed: its Kane energy 2|p|²/m is 1.89 eV, as a mean over polarisations (0.00 across c and 5.7 along c).", "Some polarisation reaches 1 per μm at 3.26 eV, and at 3.44 eV all of them do, a spread of 0.18 eV. By axis, it is first reached at 3.44 eV across c and 3.26 eV along c.", "Up to 10 eV, the mean ε₂, smoothed, has peaks of 3.4 at 5.3 eV and 6.2 at 8.5 eV."]}, "run_times": {"this_property": ["HSE06 single point with band energies (22 atoms, 36 k-points, bands at 2 k-points): 38 s on 16 vCPUs (AMD EPYC).", "r²SCAN single point with independent-particle optics, 2 runs (22 atoms, 4×4×4 k-mesh): 28 s (1 k-point for the optics, 41 empty bands) and 8.9 min (89 empty bands) on 4 vCPUs (AMD EPYC).", "Together these used 48 vCPU-minutes."]}}